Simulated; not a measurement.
{"formula": "HfTiTa2B4", "space_group": "Pmm2", "property": "electric field gradients and quadrupole couplings", "method": {"name": "r²SCAN", "program": "dft", "known_error": "In our tests on 74 crystals, 83 quadrupole couplings of various elements lay typically 10% from the measured ones, and within 25% four times in five, though small ones can be far off."}, "notes": ["The gradients are for atoms at rest. Vzz is the tensor's principal value of largest size. A coupling is the size of eQVzz/h, for the isotope's tabulated quadrupole moment Q (Stone, IAEA, INDC(NDS)-0833, 2021). A site's number counts its element's sites in the structure's order.", "Spin–orbit coupling is left out, which can move the gradients at and beside Hf and Ta. In our tests it moved some heavy elements' by next to nothing, and Bi's in Bi₂Se₃ by over half."], "values": {"sites": {"Hf": {"Vzz_1e21_V_per_m2": -7.46, "asymmetry": 0.37, "isotope": "177Hf", "quadrupole_coupling_size_MHz": 608, "highest_NQR_line_MHz": 129}, "Ti": {"Vzz_1e21_V_per_m2": -1.88, "asymmetry": 0.23, "isotope": "49Ti", "quadrupole_coupling_size_MHz": 11.2, "highest_NQR_line_MHz": 2.39}, "Ta1": {"Vzz_1e21_V_per_m2": 9.34, "asymmetry": 0.58, "isotope": "181Ta", "quadrupole_coupling_size_MHz": 716, "highest_NQR_line_MHz": 148}, "Ta2": {"Vzz_1e21_V_per_m2": 10.3, "asymmetry": 0.41, "isotope": "181Ta", "quadrupole_coupling_size_MHz": 786, "highest_NQR_line_MHz": 166}, "B1": {"Vzz_1e21_V_per_m2": 0.36, "asymmetry": 0.32, "Vzz_axis": "along a", "isotope": "11B", "quadrupole_coupling_size_MHz": 0.351, "highest_NQR_line_MHz": 0.179}, "B2": {"Vzz_1e21_V_per_m2": -0.27, "asymmetry": 0.02, "Vzz_axis": "along b", "isotope": "11B", "quadrupole_coupling_size_MHz": 0.261, "highest_NQR_line_MHz": 0.131}, "B3": {"Vzz_1e21_V_per_m2": -0.27, "asymmetry": 0.17, "Vzz_axis": "along b", "isotope": "11B", "quadrupole_coupling_size_MHz": 0.268, "highest_NQR_line_MHz": 0.135}, "B4": {"Vzz_1e21_V_per_m2": -0.42, "asymmetry": 0.4, "Vzz_axis": "along b", "isotope": "11B", "quadrupole_coupling_size_MHz": 0.411, "highest_NQR_line_MHz": 0.211}}}, "structure": {"cell": {"a": 3.127, "b": 3.328, "c": 8.808}, "sites": [["Hf", "1a", 0, 0, 0], ["Ti", "1d", 0.5, 0.5, 0.2121], ["Ta", "1b", 0, 0.5, 0.4922], ["Ta", "1c", 0.5, 0, 0.7025], ["B", "1a", 0, 0, 0.2932], ["B", "1b", 0, 0.5, 0.7867], ["B", "1c", 0.5, 0, 0.4083], ["B", "1d", 0.5, 0.5, 0.8998]], "relaxed_in": "r²SCAN", "starting_structure": "a calculated one, made by putting other elements into a structure from the Materials Project or the Crystallography Open Database and relaxing it with the learned potential PET-OMat"}, "ground_state": {"method": "r²SCAN", "program": "dft", "energy_above_hull_meV_per_atom": 27, "magnetic_order": "none"}, "notes_on_the_results": {"notes": ["By Löwdin's projections, B1's p orbital along the axis of Vzz holds 0.82 electrons, and the two across it 0.95 each on average; B3's p orbital along the axis of Vzz holds 0.95 electrons, and the two across it 0.88 each on average; B4's p orbital along the axis of Vzz holds 0.95 electrons, and the two across it 0.87 each on average. These counts move charge from anions to cations, so they compare only between sites with like neighbours, and to about 0.03 electron. In our tests an imbalance of under 0.2 electron followed the gradient poorly.", "At Hf, Ti, Ta1 and Ta2, a coarser mesh of k-points may change the gradient by up to a quarter, or by 0.04 × 10²¹ V/m² where it is small."]}, "run_times": {"this_property": ["r²SCAN single point with electric field gradients, 2 runs (8 atoms): 14 s (1,960 k-points) and 30 s (4,284 k-points) on 16 vCPUs (AMD EPYC).", "r²SCAN single point (8 atoms, 968 k-points): 45 s on 4 vCPUs (AMD EPYC).", "Together these used 15 vCPU-minutes."]}}